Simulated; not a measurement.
{"formula": "Mg(OH)2", "space_group": "P-3m1", "property": "the electronic and static permittivities, Born charges and optical vibrations at Γ", "method": {"name": "the dielectric response, starting from the crystal as relaxed in PBE+D3", "program": "our DFT code", "run_in": "PBE+D3", "as_run": ["Our DFT code calculated the response to a field and the vibrations at Γ by perturbation theory in PBE+D3, for the relaxed crystal."], "by_quantity": ["birefringence: PBE+D3, of the electrons alone, at long wavelengths; in size", "refractive index: PBE+D3, of the electrons alone, at long wavelengths"], "in_general": "Perturbation theory gives the electronic permittivity and, except in most magnets, the Born charges. Where it can't take the ground state's functional, another stands in. Harmonic vibrations give the ions' part. Against measurements, r²SCAN's electronic permittivity was typically 5% off (HSE06's 2%), at worst 31% high or 66% low, and the top frequency 3%. Across 120 crystals, r²SCAN's static permittivity was typically 4% off below 20, and 21% above. Our DFT code gives the electrons' response and force constants. A repeat uses VASP. Our own scripts take slopes where runs give only forces or Berry phases, impose symmetry and sum rules, find the modes, and apply Gonze and Lee's formulas."}, "notes": ["Our DFT code calculated the response to a field and the vibrations at Γ by perturbation theory in PBE+D3, for the relaxed crystal."], "values": {"electronic_permittivity": 2.66, "static_permittivity": 7.7, "refractive_index": 1.632, "birefringence": 0.01, "lowest_optical_vibration_at_Γ_in_cm⁻¹": 280, "highest_vibration_at_Γ_without_the_longitudinal_shift_in_cm⁻¹": 3722, "highest_vibration_at_Γ_with_the_longitudinal_shift_in_cm⁻¹": 3744}, "structure": {"cell": {"a": 3.159, "c": 4.609}, "sites": [["Mg", "1a", 0, 0, 0], ["O", "2d", "1/3", "2/3", 0.2258], ["H", "2d", "1/3", "2/3", 0.436]], "relaxed_in": "PBE+D3", "starting_structure": "a measured one from the Crystallography Open Database"}, "notes_on_the_results": {"notes": ["Electronic permittivity ε∞, with the ions held: 2.68 in the plane of a and b and 2.64 along c, with a mean of 2.66. Well below the gap and above the vibrations, the mean gives a refractive index of 1.632, and the birefringence is 0.010, with the lower index for a field along c.", "Born charges in e, as means over directions: Mg +2.04, O −1.43, H +0.41.", "Static permittivity, with the ions free and the cell held: 9.45 in the plane of a and b and 4.28 along c, with a mean of 7.73. Of the 5.06 that the ions add to the mean, 2.73 comes from the vibration at 404 cm⁻¹ (kinetic energy 93% H), 1.79 from that at 363 cm⁻¹ (58% Mg and 39% O) and 0.53 from that at 472 cm⁻¹ (58% Mg and 40% O). The polar vibrations' mean frequency, weighted by what each adds and taken over inverse squares, is 393 cm⁻¹.", "Optical vibrations at Γ, without the longitudinal shift, in cm⁻¹: 280 (×2), 363* (×2), 404* (×2), 454, 472*, 844 (×2), 3670, 3722*. Those marked * are infrared-active. The lowest one's kinetic energy is 99% O, and the highest one's 94% H. With the field that a long polar wave brings, the highest frequency in any direction is 3744 cm⁻¹."]}, "run_times": {"this_calculation": ["Our DFT code, PBE+D3 DFPT Γ-point phonons, permittivity and Born charges with their ground state (5 atoms, 245 k-points, 384-point k-mesh for the field's response in a reduced basis): 29 s on 4 vCPUs (Intel Xeon)."]}}